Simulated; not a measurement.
{"formula": "ZrCoPdIn", "space_group": "F-43m", "property": "magnetic ground state among collinear orders", "method": {"name": "r²SCAN", "program": "dft", "known_error": "On metals of V to Ni other than oxides and halides in our tests, it told rightly whether a magnet has a net moment or is an antiferromagnet in 82 of 96, made strong magnets' net moments 14% too large on average, and gave moments to 13 of 22 that have no magnetic order. Its competing phases and elements may have used any of our builds. Put on one zero, their energies agreed within 0.13 meV per atom in nine of ten, but about one magnetic run in fifty ended in another state."}, "notes": ["The moments are spins alone, and a site's is that within a sphere whose radius is about 0.4 of its atom's shortest bond.", "r²SCAN puts the magnetic metals Cr, Fe and Co too low in energy beside many of their compounds, so one that has been made can seem unstable, most of all where that element is among its competing phases.", "Plain r²SCAN's moments in the antiferromagnetic metals that we tested were about right where the measured ones are large, but 1 to 2 μB too high where those are about 2 μB or less. Plain r²SCAN also gives moments, small or large, to many metals that have no magnetic order."], "caution": "Some of these results are doubtful; see the notes after them.", "structure": {"cell": {"a": 6.471}, "sites": [["Zr", "4a", 0, 0, 0], ["Co", "4c", 0.25, 0.25, 0.25], ["Pd", "4d", 0.75, 0.75, 0.75], ["In", "4b", 0.5, 0.5, 0.5]], "relaxed_in": "r²SCAN", "starting_structure": "a calculated one from the Open Quantum Materials Database"}, "values": {"magnetic_order": "antiferromagnetic", "kind_of_order_is_decided_in_this_method": true, "net_moment_μB_per_formula_unit": 0.0, "site_moments_μB": {"Co": [1.76, -1.76]}, "list_of_orders": [{"order": "the ground state's order (spins opposed in 2/3 of the Co–Co pairs at 4.58 Å and none at 6.47 Å)", "energy_meV_per_magnetic_atom": -21}, {"order": "spins opposed in 2/3 of the Co–Co pairs at 4.58 Å and 1/3 at 6.47 Å", "energy_meV_per_magnetic_atom": -13.6}, {"order": "parallel spins", "energy_meV_per_magnetic_atom": 0}, {"order": "spins opposed in half of the Co–Co pairs at 4.58 Å and all at 6.47 Å", "energy_meV_per_magnetic_atom": 11.3}]}, "ground_state": {"method": "r²SCAN", "program": "dft", "energy_above_hull_meV_per_atom": 5}, "notes_on_the_results": {"notes": ["By their coarse meshes of k-points, the list's energies can be several meV off.", "Spins are opposed in 2/3 of the Co–Co pairs at 4.58 Å and in none at 6.47 Å. The spins form alternating (100) layers, 3.2 Å apart.", "This is the lowest state found from five collinear starts. The list's distances and energies, per Co, are from rougher runs with fewer k-points, on the structure relaxed from parallel spins. With the two compared states relaxed and with the full k-points, this state lies 29 meV per Co below parallel spins. The list leaves out the state without moments, which lies at +570.", "In its magnetic order, a distortion strains the crystal by up to 0.2%, which is averaged out in the structure that is given."]}}